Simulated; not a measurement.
{"formula": "CsBiZnF6", "space_group": "P-31c", "property": "relaxed structure and formation energy", "method": {"name": "r²SCAN", "program": "dft", "known_error": "On oxides and halides in our tests, it missed measured formation enthalpies by 0.07 eV per atom and volumes by 1% on average. Its competing phases and elements may have used any of our builds. Put on one zero, their energies agreed within 0.13 meV per atom in nine of ten, but about one magnetic run in fifty ended in another state."}, "notes": ["A learned potential took the relaxation's first steps, and DFT finished it. No distortion of lower symmetry was looked for, except any that an order of spins or orbitals brings, so the crystal may be unstable against one.", "The values with spin–orbit coupling rest on a further run, with no atom moved. All the others leave it out. In our tests on four compounds of Pb, formation energies lay 0.12 eV per atom below measured enthalpies on average without the coupling, and 0.03 below with it.", "The hull is built from a list of measured and predicted phases of these elements, in the same method. Most of those were relaxed by a learned potential and then loosely by DFT, which in a few left the potential's cell as it was.", "Without spin–orbit coupling, which lowers free atoms of Tl, Pb, Bi and Po, the cohesive energy is too high.", "The formation energy is relative to bcc Cs, rhombohedral Bi, hcp Zn and F₂ molecules.", "Our list of phases has no other structure of this formula, so none was compared.", "Without spin–orbit coupling, the gap in r²SCAN of a compound of Pb, Bi or Po can be far wider than the real one, as it is in PbTe and Bi₂Te₃.", "With spin–orbit coupling a gap in r²SCAN is usually too narrow, so it needn't be nearer the real one than the gap without."], "structure": {"cell": {"a": 5.858, "c": 12.643}, "sites": [["Cs", "2b", 0, 0, 0], ["Bi", "2c", "1/3", "2/3", 0.25], ["Zn", "2d", "2/3", "1/3", 0.25], ["F", "12i", 0.0285, 0.4025, 0.6578]], "relaxed_in": "r²SCAN", "before_relaxation": {"source": "a calculated one from the Alexandria database", "space_group": "P-31c", "cell": {"a": 5.957, "c": 12.553}, "sites": [["Cs", "2b", 0, 0, 0], ["Bi", "2c", "1/3", "2/3", 0.25], ["Zn", "2d", "2/3", "1/3", 0.25], ["F", "12i", 0.025, 0.4024, 0.6561]]}}, "values": {"formation_energy_eV_per_atom": -2.654, "energy_above_hull_meV_per_atom": 67, "cohesive_energy_eV_per_atom": 3.73, "band_gap_eV": 5.04, "gap_is_direct": false, "least_direct_gap_eV": 5.3, "density_g_per_cm3": 4.61, "volume_Å3_per_atom": 20.87, "magnetic_order": "none", "formation_energy_with_spin_orbit_eV_per_atom": -2.589, "band_gap_with_spin_orbit_eV": 4.43, "least_direct_gap_with_spin_orbit_eV": 4.55, "dimensions_of_bonding": 3, "is_polar": false, "nearest_neighbours_Å": {"Zn–F": 2.04, "Bi–F": 2.27, "Cs–F": 3.03}, "neighbours": {"Cs": "6 F at 3.03 Å [CsF₆ octahedron, angles 81 to 99°]", "Bi": "6 F at 2.27 Å [BiF₆ octahedron, angles 72 to 98°]", "Zn": "6 F at 2.04 Å [ZnF₆ octahedron, angles 82 to 98°]", "F": "1 Zn at 2.04 Å, 1 Bi at 2.27 Å (Zn–F–Bi 103°) and 1 Cs at 3.03 Å"}, "shortest_distances_of_other_pairs_Å": {"Bi–Zn": 3.38}, "lowest_mixture_of_other_formulas": [{"formula": "CsBi3F10", "space_group": "Fm-3m", "share_of_atoms": 0.518, "formation_energy_eV_per_atom": -2.697, "structure_is_from": "Alexandria"}, {"formula": "CsZnF3", "space_group": "R-3m", "share_of_atoms": 0.37, "formation_energy_eV_per_atom": -2.793, "structure_is_from": "our own calculations"}, {"formula": "ZnF2", "space_group": "P4_2/mnm", "share_of_atoms": 0.111, "formation_energy_eV_per_atom": -2.591, "structure_is_from": "the Materials Project"}], "energy_above_that_mixture_meV_per_atom": 67}, "notes_on_the_results": {"notes": ["Through its 6 F, Bi shares edges with 3 Zn. Through its 6 F, Zn shares edges with 3 Bi. That count leaves out Cs.", "No moments survive from a start with parallel spins.", "The band gap is indirect, from a point near k = (0.33, 0.33, 0.04) to Γ. The least direct gap lies at Γ. Here k is in the reciprocal axes of the conventional cell."]}, "run_times": {"relaxation_and_ground_state": ["The learned potential PET-MAD, first guess at the structure, which DFT may not use (18 atoms): 12 s on 4 vCPUs (AMD EPYC).", "r²SCAN single point, 3 runs (18 atoms): from 11 s (32 k-points) to 21 s (147 k-points) on 4 vCPUs (Intel Xeon), summing to 51 s.", "r²SCAN relaxation (18 atoms, 32 k-points, 4 steps): 17 s on 4 vCPUs (Intel Xeon).", "r²SCAN single point with band energies (18 atoms, 32 k-points, bands at 39 k-points): 5 s on 16 vCPUs (AMD EPYC).", "r²SCAN single point with band energies (18 atoms, 32 k-points, bands at 22 k-points): 20 s on 4 vCPUs (Intel Xeon).", "r²SCAN+SOC single point with band energies, 2 runs (18 atoms, 32 k-points): 17 s (bands at 9 k-points) and 19 s (with a search for the band edges over many further k-points) on 16 vCPUs (Intel Xeon).", "Together these used 18 vCPU-minutes."]}}